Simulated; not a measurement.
{"material": "amorphous Ge₄₉Te₂₈Se₂₃", "family": "selector and phase-change alloys", "design": {"base": "Ge", "second": "Te", "second_percent": 28, "third": "Se", "third_percent": 23, "fourth": null, "fourth_percent": 0}, "nominal_atomic_percent": {"Ge": 49.0, "Se": 23.0, "Te": 28.0}, "method": "One cell of this glass, which learned potentials quenched from the melt and DFT then relaxed. One cell's values scatter about the glass's. The melts were cooled under a load, which was chosen to bring six trial glasses near their measured densities. So fast a quench leaves more disorder than a real glass has, and the composition may really crystallise or unmix. VASP then calculated the cells in r²SCAN+rVV10 at one k-point, without spin. A cell counts as relaxed if no force is over 0.15 eV/Å. A learned potential proposes how the ions follow a strain or a field, and directions in which it slides are pinned. That can leave one cell's modulus a fifth too high. The moduli are Voigt's averages, an upper bound. Neighbours are counted within 0.4 Å of the sum of their covalent radii but not across four-membered rings, and their means are over the atoms. The mean bond length averages each kind of bond's median. The formation energy is from the elements' crystals and molecules, whose runs had their own cutoff and k-meshes, with no correction. The electrons' responses are plain r²SCAN's. The spectrum is of independent electrons on a finer mesh, with the empty bands raised by HSE06's shift. Tauc's line is fitted where α is 100,000 to 400,000 per cm. The index is at 1550 nm, from that spectrum alone. The index leaves out the defects' absorption, below the Tauc gap or under 0.25 eV in r²SCAN. A nearly gapless cell's index can be a fifth from the others'.", "check_against_measurements": {"summary": "Against measurements on chalcogenide films and glasses, this method's mean error, and its root-mean-square error in a change, were: density 3% low and 4% (32 cases, and 1 with no value); Young's modulus 14% low and 20% (32 cases); index 7% high and 11% (18 cases); dielectric constant κ 4% high and 24% (8 cases, and 2 with no value); Tauc gap 22% low and 29% (27 cases). Over amorphous materials of all sorts, they were 1% high and 2% for 50 bond lengths, and 1% high and 13% for 53 coordination numbers. Between like materials the Tauc gap did no better than predicting no change. There were too few cases to judge dielectric constant κ. No formation energy or thermal conductivity was compared.", "properties": {"density": {"bar": "met", "least_change_taken_as_resolved": "10%"}, "Young's modulus": {"bar": "missed, with an error in a change of 20%, against a bar of 13% and 44% for predicting no change", "least_change_taken_as_resolved": "22%"}, "refractive index": {"bar": "missed, with an error in a change of 11%, against a bar of 3.5% and 22% for predicting no change", "least_change_taken_as_resolved": "13%"}, "mean bond length": {"bar": "missed, with an error in a change of 2.7% among films, against a bar of 2% and 22% for predicting no change", "least_change_taken_as_resolved": "4%"}, "mean coordination number": {"bar": "missed, with an error in a change of 13% (15% among films), against a bar of 10% and 69% for predicting no change", "least_change_taken_as_resolved": "17%"}}, "failed": {"Tauc gap, between like materials": "an error in a change of 29%, against a bar of 9% and 24% for predicting no change"}}, "atoms_in_the_cell": {"Ge": 49, "Se": 23, "Te": 28}, "density_g_per_cm3": 5.105, "youngs_modulus_gpa": 27.701, "mean_coordination": 3.06, "mean_bond_length_angstrom": 2.596, "formation_energy_ev_per_atom": -0.021, "refractive_index": 4.203, "tauc_gap_ev": 0.481, "bulk_modulus_gpa": 20.139, "shear_modulus_gpa": 10.899, "electronic_dielectric_constant": 15.097, "hse06_gap_between_levels_at_gamma_ev": 0.686, "failures": [], "structure_from_the_learned_potential": {"cubic_cell_side_angstrom": 14.24, "positions_angstrom": {"Ge": [[2.267, 6.518, 2.439], [7.27, 7.163, 2.918], [7.791, 4.548, 8.701], [14.067, 4.207, 9.992], [10.945, 8.613, 4.779], [12.045, 8.474, 12.26], [2.678, 2.062, 6.312], [11.617, 13.02, 13.152], [4.518, 9.546, 8.948], [11.002, 7.097, 9.305], [2.717, 9.196, 12.123], [9.905, 0.889, 13.405], [14.141, 9.887, 6.151], [1.142, 0.018, 11.708], [6.832, 0.886, 10.781], [11.243, 10.518, 13.474], [4.228, 0.42, 13.551], [0.743, 0.511, 6.025], [8.069, 3.067, 10.703], [10.859, 12.42, 5.4], [9.51, 3.648, 2.42], [5.182, 8.013, 1.762], [13.616, 1.53, 1.557], [6.756, 1.239, 7.112], [5.25, 8.898, 12.481], [0.906, 6.313, 6.315], [9.871, 1.339, 3.487], [6.408, 13.826, 0.272], [6.658, 6.951, 11.575], [4.648, 7.601, 5.28], [9.4, 9.03, 1.391], [9.62, 5.304, 5.665], [4.811, 0.735, 5.695], [3.104, 12.054, 8.67], [7.755, 10.569, 9.424], [2.187, 3.825, 12.889], [12.038, 12.36, 2.976], [12.561, 4.09, 12.267], [0.034, 7.689, 13.003], [2.007, 4.276, 5.335], [12.789, 1.894, 6.041], [2.846, 0.131, 9.887], [3.147, 2.168, 2.833], [8.925, 0.79, 5.859], [7.149, 7.154, 8.059], [6.836, 12.873, 2.986], [1.81, 13.273, 4.414], [0.487, 8.952, 9.251], [2.063, 2.155, 8.699]], "Se": [[9.87, 7.451, 6.686], [8.354, 8.136, 10.091], [0.437, 2.055, 12.821], [6.815, 13.815, 8.83], [5.65, 10.757, 10.925], [13.897, 2.043, 8.888], [1.635, 10.831, 10.622], [3.844, 5.384, 4.218], [2.503, 13.037, 13.29], [12.201, 9.282, 9.997], [6.417, 9.848, 7.421], [11.498, 10.347, 6.523], [8.854, 10.307, 13.703], [5.893, 3.351, 7.746], [1.477, 7.309, 11.062], [2.267, 14.177, 2.289], [3.6, 8.854, 3.339], [9.706, 3.731, 7.445], [2.288, 4.242, 9.832], [5.591, 9.94, 0.392], [12.28, 0.777, 3.726], [3.733, 2.55, 0.407], [4.471, 1.457, 11.311]], "Te": [[13.496, 13.132, 0.684], [13.088, 13.198, 11.007], [7.03, 4.286, 12.758], [11.948, 9.571, 1.624], [2.604, 8.203, 6.981], [7.764, 13.201, 12.287], [11.441, 4.741, 3.984], [8.141, 12.498, 5.66], [6.093, 1.266, 3.458], [0.739, 3.773, 3.136], [7.179, 5.216, 4.671], [0.425, 11.16, 3.798], [10.428, 2.07, 10.961], [8.814, 6.548, 0.924], [13.241, 5.803, 8.018], [4.126, 6.138, 0.37], [10.739, 6.216, 12.123], [11.083, 0.097, 7.347], [13.787, 7.626, 4.508], [9.377, 13.44, 2.0], [7.586, 2.028, 0.264], [11.376, 2.857, 0.566], [0.014, 5.374, 14.151], [4.87, 6.777, 9.635], [8.194, 9.524, 3.697], [0.627, 12.836, 7.878], [1.373, 9.433, 0.13], [4.08, 12.474, 5.558]]}}, "structure_relaxed_by_dft": {"cubic_cell_side_angstrom": 14.278, "positions_angstrom": {"Ge": [[2.22, 6.448, 2.447], [7.217, 7.256, 2.961], [7.855, 4.658, 8.806], [14.146, 4.264, 9.956], [11.088, 8.742, 4.82], [11.988, 8.314, 12.404], [2.646, 2.084, 6.279], [11.639, 13.025, 12.963], [4.52, 9.595, 8.954], [10.912, 7.06, 9.423], [2.748, 9.037, 12.199], [9.82, 0.775, 13.442], [14.275, 9.985, 6.156], [1.249, 14.214, 11.629], [6.826, 0.939, 10.754], [11.301, 10.505, 13.476], [4.264, 0.46, 13.503], [0.743, 0.489, 6.031], [8.133, 3.069, 10.73], [10.95, 12.511, 5.467], [9.581, 3.769, 2.419], [5.128, 8.066, 1.792], [13.549, 1.504, 1.517], [6.756, 1.362, 7.149], [5.298, 8.879, 12.547], [0.814, 6.294, 6.324], [9.901, 1.446, 3.535], [6.378, 13.864, 0.268], [6.731, 6.926, 11.666], [4.598, 7.613, 5.282], [9.36, 9.181, 1.405], [9.661, 5.413, 5.705], [4.805, 0.876, 5.725], [3.318, 12.22, 8.47], [7.799, 10.586, 9.471], [2.09, 3.722, 12.866], [11.954, 12.562, 2.923], [12.597, 3.915, 12.257], [14.262, 7.598, 13.133], [1.939, 4.287, 5.31], [12.907, 1.932, 6.272], [2.953, 0.216, 9.814], [3.146, 2.081, 2.82], [8.995, 0.927, 5.958], [7.184, 7.242, 8.07], [6.884, 12.924, 3.21], [1.785, 13.306, 4.392], [0.507, 8.778, 9.373], [2.128, 2.231, 8.647]], "Se": [[9.915, 7.575, 6.699], [8.442, 8.146, 10.161], [0.388, 1.89, 12.795], [6.742, 13.89, 8.802], [5.665, 10.743, 10.978], [13.987, 2.034, 8.884], [1.852, 10.588, 10.573], [3.813, 5.386, 4.257], [2.643, 13.025, 13.194], [12.217, 9.152, 10.138], [6.551, 9.827, 7.444], [11.691, 10.438, 6.616], [8.879, 10.395, 13.697], [5.9, 3.446, 7.885], [1.417, 7.156, 11.195], [2.297, 14.106, 2.252], [3.525, 8.861, 3.373], [9.746, 3.817, 7.476], [2.298, 4.426, 9.524], [5.522, 9.992, 0.421], [12.305, 0.855, 3.725], [3.673, 2.563, 0.382], [4.472, 1.574, 11.284]], "Te": [[13.434, 13.15, 0.602], [13.318, 13.034, 10.928], [7.074, 4.238, 12.837], [11.916, 9.676, 1.697], [2.603, 8.057, 7.079], [7.753, 13.284, 12.28], [11.489, 4.854, 4.012], [8.189, 12.641, 5.751], [6.056, 1.351, 3.485], [0.82, 3.785, 3.011], [7.251, 5.223, 4.664], [0.363, 11.244, 3.766], [10.459, 1.968, 11.0], [8.751, 6.695, 0.922], [13.161, 5.794, 7.995], [4.188, 6.113, 0.428], [10.725, 6.014, 12.166], [11.128, 0.117, 7.477], [13.812, 7.688, 4.502], [9.314, 13.581, 2.036], [7.524, 2.036, 0.368], [11.345, 2.858, 0.542], [14.261, 5.212, 14.193], [4.953, 6.804, 9.705], [8.139, 9.642, 3.705], [0.749, 12.786, 7.815], [1.349, 9.403, 0.142], [4.082, 12.59, 5.654]]}}, "run_times": ["melt and quench on a learned NEP in LAMMPS, and an anneal on PET-MAD-S 1.6, 6 runs (100 atoms): 1,043 to 1,456 s each on 4 vCPUs (AMD EPYC).", "r²SCAN+rVV10 relaxation in VASP, 6 runs (100 atoms): 468 to 1,701 s each on 16 vCPUs (AMD EPYC, Intel Xeon).", "r²SCAN response to a field in VASP (100 atoms): 1,347 s on 16 vCPUs (Intel Xeon).", "r²SCAN+rVV10 force constants in VASP (100 atoms): 729 s on 16 vCPUs (AMD EPYC).", "r²SCAN+rVV10 elastic constants in VASP, 6 runs (100 atoms): 548 to 1,256 s each on 16 vCPUs (AMD EPYC, Intel Xeon).", "HSE06 levels in VASP, 4 runs (100 atoms): 182 to 406 s each on 16 vCPUs (AMD EPYC, Intel Xeon).", "r²SCAN optical spectrum in VASP, 4 runs (100 atoms): 544 to 824 s each on 16 vCPUs (AMD EPYC, Intel Xeon).", "r²SCAN response to a field in VASP, with no result, 3 runs: 74 to 105 s each on 16 vCPUs (AMD EPYC, Intel Xeon)."]}